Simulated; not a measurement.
{"formula": "CrZrSbO6", "space_group": "P4_2nm", "property": "relaxed structure and formation energy", "method": {"name": "r²SCAN+U (U = 1 eV on Cr)", "program": "dft", "known_error": "On oxides and halides with a U in our tests, it missed measured formation enthalpies by 0.03 eV per atom and volumes by 1% on average. Its competing phases and elements may have used any of our builds. Put on one zero, their energies agreed within 0.13 meV per atom in nine of ten, but about one magnetic run in fifty ended in another state."}, "notes": ["A learned potential took the relaxation's first steps, and DFT finished it. No distortion of lower symmetry was looked for, except any that an order of spins or orbitals brings, so the crystal may be unstable against one.", "The values with spin–orbit coupling rest on a further run, with no atom moved and the spins started along c. All the others leave it out.", "The hull is built from a list of measured and predicted phases of these elements, in the same method. Most of those were relaxed by a learned potential and then loosely by DFT, which in a few left the potential's cell as it was.", "The energies of the metals with a U, and of O₂, F₂ and Cl₂, each have a shift that is fitted to measured formation enthalpies.", "A label such as O1 counts that element's sites, in the structure's order.", "Our list of phases has no other structure of this formula, so none was compared.", "Its gap is called direct or indirect in the zone of the magnetic cell, which is twice as large as the crystal's primitive cell and folds its bands.", "In our tests on oxides, the gap in r²SCAN with a U missed measured ones by 0.5 eV on average, and was about as often too wide as too narrow.", "r²SCAN+U can choose the wrong magnetic order, or give one to a crystal that really has none."], "structure": {"cell": {"a": 4.709, "c": 9.357}, "sites": [["Cr", "2a", 0, 0, 0], ["Zr", "2a", 0, 0, 0.3304], ["Sb", "2a", 0, 0, 0.6658], ["O", "4c", 0.186, 0.186, 0.832], ["O", "4c", 0.1981, 0.1981, 0.5068], ["O", "4c", 0.2007, 0.2007, 0.1618]], "relaxed_in": "r²SCAN+U (U = 1 eV on Cr)", "before_relaxation": {"source": "a calculated one from the Alexandria database", "space_group": "P4_2nm", "cell": {"a": 4.777, "c": 9.488}, "sites": [["Cr", "2a", 0, 0, 0], ["Zr", "2a", 0, 0, 0.3301], ["Sb", "2a", 0, 0, 0.666], ["O", "4c", 0.186, 0.186, 0.8317], ["O", "4c", 0.1967, 0.1967, 0.5066], ["O", "4c", 0.2006, 0.2006, 0.1628]]}}, "values": {"formation_energy_eV_per_atom": -2.568, "energy_above_hull_meV_per_atom": 43, "band_gap_eV": 2.93, "gap_is_direct": true, "least_direct_gap_eV": 2.93, "density_g_per_cm3": 5.78, "volume_Å3_per_atom": 11.53, "magnetic_order": "antiferromagnetic", "kind_of_order_is_decided_in_this_method": true, "net_moment_μB_per_formula_unit": 0.0, "formation_energy_with_spin_orbit_eV_per_atom": -2.564, "band_gap_with_spin_orbit_eV": 2.94, "dimensions_of_bonding": 3, "is_polar": true, "nearest_neighbours_Å": {"Sb–O": 1.99, "Cr–O": 2.0, "Zr–O": 2.07}, "neighbours": {"Cr": "6 O (2 at 2.00, 2 at 2.01 and 2 at 2.02 Å) [CrO₆ octahedron, angles 76 to 100°]", "Zr": "6 O (2 at 2.07, 2 at 2.09 and 2 at 2.11 Å) [ZrO₆ octahedron, angles 77 to 101°]", "Sb": "6 O at 1.99 Å [SbO₆ octahedron, angles 77 to 100°]", "O1": "1 Sb at 1.99 Å, 1 Cr at 2.00 Å and 1 Zr at 2.09 Å", "O2": "1 Sb at 1.99 Å, 1 Cr at 2.01 Å and 1 Zr at 2.11 Å", "O3": "1 Sb at 1.99 Å, 1 Cr at 2.02 Å and 1 Zr at 2.07 Å"}, "shortest_distances_of_other_pairs_Å": {"Cr–Zr": 3.09, "Cr–Sb": 3.13, "Zr–Sb": 3.14}, "lowest_mixture_of_other_formulas": [{"formula": "CrSbO4", "space_group": "I4_1md", "share_of_atoms": 0.667, "formation_energy_eV_per_atom": -1.996, "structure_is_by_analogy": true}, {"formula": "ZrO2", "space_group": "P2_1/c", "share_of_atoms": 0.333, "formation_energy_eV_per_atom": -3.841, "structure_is_from": "the Materials Project"}], "energy_above_that_mixture_meV_per_atom": 43}, "notes_on_the_results": {"notes": ["Through its 6 O, Cr shares edges with 1 Zr and 1 Sb, and corners with 4 Zr and 4 Sb. Through its 6 O, Zr shares edges with 1 Cr and 1 Sb, and corners with 4 Cr and 4 Sb. Through its 6 O, Sb shares edges with 1 Cr and 1 Zr, and corners with 4 Cr and 4 Zr.", "The formation energy is relative to Cr's fitted energy, ω-Zr (not its usual form), rhombohedral Sb and O₂'s fitted energy.", "Occupations of the d shells' natural orbitals, out of 1 for each spin, with U = 1 eV on Cr: Cr, majority 0.98 × 2, 0.97, 0.30, 0.29 and minority 0.23, 0.22, 0.09 × 2, 0.06."]}, "run_times": {"relaxation_and_ground_state": ["The learned potential PET-OMat, first guess at the structure, which DFT may not use (18 atoms): 15 s on 4 vCPUs (AMD EPYC).", "r²SCAN+U single point, 9 runs: from 12 s (18 atoms, 75 k-points, light settings) to 47 s (36 atoms, 32 k-points, spin-polarised, light settings) on 4 vCPUs (AMD EPYC), summing to 4.5 min.", "r²SCAN+U single point, 5 runs (36 atoms, spin-polarised): from 19 s (32 k-points, light settings) to 59 s (100 k-points) on 16 vCPUs (AMD EPYC), summing to 2.8 min.", "r²SCAN+U relaxation (18 atoms, 75 k-points, spin-polarised, 6 steps): 13 s on 16 vCPUs (AMD EPYC).", "r²SCAN+U single point with band energies, 3 runs (36 atoms, spin-polarised): from 22 s (3×3×3 k-mesh, bands at 8 k-points) to 72 s (100 k-points, bands at 39 k-points) on 16 vCPUs (AMD EPYC), summing to 2.4 min.", "r²SCAN+U+SOC single point with band energies (36 atoms, 3×3×3 k-mesh, bands at 8 k-points): 2.4 min on 16 vCPUs (AMD EPYC).", "Together these used 2.4 vCPU-hours."]}}